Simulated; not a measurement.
{"material": "amorphous Si₇₁Sr₂₉ oxynitride with 52% N", "family": "silicate glasses and oxynitrides", "design": {"base": "Si", "second": "Sr", "second_percent": 29, "third": null, "third_percent": 0, "fourth": null, "fourth_percent": 0, "nitrogen": 52}, "nominal_atomic_percent": {"N": 29.94, "O": 27.64, "Si": 30.12, "Sr": 12.3}, "method": "One cell of this glass, which learned potentials quenched from the melt and DFT then relaxed. One cell's values scatter about the glass's. Springs kept the hot anions from pairing. So fast a quench leaves more disorder than a real glass has, and the composition may really crystallise or unmix. VASP then calculated the cells in r²SCAN+rVV10 at one k-point, without spin. A cell counts as relaxed if no force is over 0.15 eV/Å. A learned potential proposes how the ions follow a strain or a field, and directions in which it slides are pinned. That can leave one cell's modulus a fifth too high. The moduli are Voigt's averages, an upper bound. Neighbours are counted within 1.32 times the cation's usual distance to its three nearest anions, and their means are over the cations. The mean bond length averages each kind of bond's median. The formation energy is from the elements' crystals and molecules, whose runs had their own cutoff and k-meshes, with no correction. The electrons' responses are plain r²SCAN's. The spectrum is of independent electrons on a finer mesh, with the empty bands raised by HSE06's shift. Tauc's line is fitted where α is 30,000 to 200,000 per cm, and no gap is given where it ends well below the cells' lowest transitions. The index is at 633 nm, from ε∞ in a finite field, with that spectrum's dispersion.", "check_against_measurements": {"summary": "Against measurements on dense films and bulk glasses of oxides and oxynitrides, this method's mean error, and its root-mean-square error in a change, were: density 1% low and 5% (45 cases); Young's modulus 18% low and 21% (29 cases); index 1% high and 3% (34 cases); dielectric constant κ 3% low and 37% (76 cases); Tauc gap 13% low and 23% (31 cases, and 1 with no value). Over amorphous materials of all sorts, they were 1% high and 2% for 50 bond lengths, and 1% high and 13% for 53 coordination numbers. No formation energy or thermal conductivity was compared.", "properties": {"density": {"bar": "met", "least_change_taken_as_resolved": "12%"}, "Young's modulus": {"bar": "missed, with an error in a change of 21% (23% among films), against a bar of 11% and 64% for predicting no change", "least_change_taken_as_resolved": "26%"}, "refractive index": {"bar": "missed, with an error in a change of 4.1% among films, against a bar of 3.5% and 19% for predicting no change", "least_change_taken_as_resolved": "7%"}, "dielectric constant κ": {"bar": "missed, with an error in a change of 37% (45% among films), against a bar of 15% and 90% for predicting no change", "least_change_taken_as_resolved": "45%"}, "Tauc gap": {"bar": "missed, with an error in a change of 23%, against a bar of 9% and 39% for predicting no change", "least_change_taken_as_resolved": "26%"}, "mean bond length": {"bar": "missed, with an error in a change of 2.7% among films, against a bar of 2% and 22% for predicting no change", "least_change_taken_as_resolved": "4%"}, "mean coordination number": {"bar": "missed, with an error in a change of 13% (15% among films), against a bar of 10% and 69% for predicting no change", "least_change_taken_as_resolved": "17%"}}}, "atoms_in_the_cell": {"N": 30, "O": 27, "Si": 30, "Sr": 12}, "density_g_per_cm3": 3.363, "youngs_modulus_gpa": 105.644, "mean_coordination": 4.69, "mean_bond_length_angstrom": 2.085, "formation_energy_ev_per_atom": -2.094, "bulk_modulus_gpa": 69.538, "shear_modulus_gpa": 42.366, "failures": [], "structure_from_the_learned_potential": {"cubic_cell_side_angstrom": 11.097, "positions_angstrom": {"N": [[10.564, 2.946, 2.813], [1.377, 3.571, 9.44], [6.347, 5.954, 3.914], [10.566, 4.419, 0.38], [0.717, 5.36, 2.567], [1.639, 7.522, 3.617], [9.328, 2.369, 6.861], [4.712, 0.078, 10.759], [8.683, 5.085, 2.357], [7.287, 4.474, 7.173], [0.967, 2.045, 0.661], [9.523, 7.84, 7.136], [2.306, 5.256, 4.998], [2.558, 3.343, 2.533], [1.449, 2.754, 4.59], [2.05, 2.563, 7.175], [9.147, 1.018, 4.385], [9.382, 4.945, 9.073], [4.523, 3.748, 4.443], [5.919, 4.078, 1.937], [10.826, 5.958, 5.249], [0.918, 0.781, 9.324], [3.69, 5.799, 2.527], [10.785, 8.829, 5.175], [3.91, 8.583, 2.07], [4.155, 7.405, 4.671], [2.231, 4.731, 0.311], [4.436, 10.918, 3.547], [8.299, 3.782, 4.64], [1.581, 0.554, 2.935]], "O": [[7.008, 6.443, 9.088], [6.216, 8.081, 6.195], [9.315, 9.237, 9.666], [0.531, 9.577, 7.746], [8.93, 9.106, 1.256], [7.997, 2.407, 2.351], [3.531, 1.723, 9.176], [10.176, 0.042, 0.291], [9.323, 10.677, 6.805], [2.036, 6.305, 9.128], [4.074, 4.557, 9.499], [6.03, 8.696, 10.46], [3.025, 0.841, 5.442], [8.527, 6.871, 4.614], [2.257, 9.785, 4.766], [5.48, 11.037, 8.113], [2.096, 7.692, 6.277], [1.287, 9.285, 10.243], [6.184, 10.064, 1.628], [7.898, 3.775, 0.034], [9.775, 2.272, 10.058], [0.33, 0.724, 5.968], [7.558, 10.842, 10.688], [3.011, 10.335, 8.53], [6.208, 8.671, 3.635], [4.099, 6.028, 7.028], [6.688, 2.098, 6.311]], "Si": [[0.955, 3.615, 0.018], [7.928, 3.193, 6.265], [10.31, 9.327, 6.801], [7.9, 5.319, 8.413], [4.266, 0.219, 9.144], [5.104, 4.858, 3.237], [2.509, 4.909, 9.706], [2.826, 3.754, 4.272], [1.378, 10.243, 8.976], [7.543, 3.853, 1.648], [9.0, 9.998, 11.024], [9.378, 3.892, 10.374], [5.876, 7.457, 4.749], [1.66, 1.688, 5.853], [3.204, 6.496, 5.815], [2.811, 0.044, 3.988], [9.853, 7.253, 5.552], [5.081, 9.579, 2.763], [8.019, 5.394, 4.005], [2.323, 4.936, 1.959], [9.12, 2.51, 3.614], [1.165, 2.251, 2.858], [0.958, 5.973, 4.148], [1.936, 2.103, 8.736], [9.793, 1.022, 5.955], [10.989, 1.27, 10.668], [6.041, 10.189, 11.096], [10.389, 4.519, 2.094], [1.372, 8.473, 4.993], [3.345, 7.404, 3.12]], "Sr": [[6.075, 1.758, 3.982], [7.122, 7.515, 1.483], [7.42, 8.66, 8.21], [4.733, 3.677, 7.082], [0.08, 4.23, 7.033], [4.254, 2.882, 0.348], [10.269, 10.353, 3.003], [7.811, 1.127, 8.472], [4.562, 6.966, 9.164], [4.289, 9.778, 6.244], [10.923, 7.358, 9.421], [2.551, 10.351, 0.89]]}}, "structure_relaxed_by_dft": {"cubic_cell_side_angstrom": 11.069, "positions_angstrom": {"N": [[10.528, 2.952, 2.804], [1.372, 3.551, 9.415], [6.322, 5.936, 3.899], [10.53, 4.416, 0.372], [0.709, 5.369, 2.538], [1.636, 7.514, 3.611], [9.3, 2.373, 6.842], [4.719, 0.119, 10.747], [8.65, 5.078, 2.339], [7.263, 4.489, 7.138], [0.971, 2.059, 0.688], [9.495, 7.8, 7.128], [2.29, 5.241, 4.988], [2.544, 3.351, 2.514], [1.433, 2.739, 4.554], [2.014, 2.574, 7.144], [9.111, 1.009, 4.374], [9.371, 4.914, 9.028], [4.505, 3.732, 4.422], [5.896, 4.076, 1.915], [10.777, 5.941, 5.214], [0.937, 0.769, 9.323], [3.686, 5.793, 2.516], [10.743, 8.807, 5.171], [3.928, 8.564, 2.071], [4.142, 7.396, 4.675], [2.22, 4.746, 0.293], [4.427, 10.882, 3.579], [8.263, 3.77, 4.616], [1.576, 0.543, 2.917]], "O": [[7.018, 6.444, 9.093], [6.197, 8.03, 6.214], [9.326, 9.244, 9.621], [0.536, 9.554, 7.728], [8.908, 9.053, 1.239], [7.968, 2.398, 2.329], [3.535, 1.72, 9.113], [10.18, 0.03, 0.321], [9.284, 10.648, 6.81], [2.036, 6.276, 9.062], [4.074, 4.52, 9.469], [6.017, 8.697, 10.445], [3.011, 0.849, 5.439], [8.487, 6.862, 4.598], [2.249, 9.768, 4.779], [5.488, 10.991, 8.103], [2.084, 7.669, 6.269], [1.283, 9.23, 10.227], [6.187, 10.069, 1.647], [7.873, 3.748, 0.011], [9.766, 2.252, 10.039], [0.319, 0.708, 5.945], [7.561, 10.832, 10.67], [3.015, 10.296, 8.525], [6.208, 8.651, 3.649], [4.094, 5.983, 7.006], [6.663, 2.097, 6.299]], "Si": [[0.948, 3.62, 0.013], [7.904, 3.197, 6.245], [10.272, 9.296, 6.804], [7.888, 5.317, 8.386], [4.267, 0.216, 9.128], [5.084, 4.844, 3.224], [2.506, 4.885, 9.666], [2.809, 3.739, 4.256], [1.381, 10.202, 8.965], [7.517, 3.842, 1.626], [8.997, 9.976, 10.995], [9.357, 3.87, 10.334], [5.864, 7.428, 4.753], [1.634, 1.689, 5.827], [3.192, 6.475, 5.806], [2.797, 0.046, 3.987], [9.815, 7.238, 5.537], [5.088, 9.563, 2.777], [7.989, 5.38, 3.986], [2.316, 4.941, 1.938], [9.09, 2.499, 3.6], [1.153, 2.241, 2.807], [0.949, 5.962, 4.129], [1.933, 2.093, 8.701], [9.755, 1.016, 5.948], [10.981, 1.261, 10.661], [6.042, 10.191, 0.018], [10.351, 4.522, 2.082], [1.358, 8.46, 4.99], [3.342, 7.395, 3.12]], "Sr": [[6.058, 1.74, 3.972], [7.075, 7.482, 1.463], [7.399, 8.669, 8.205], [4.724, 3.64, 7.06], [0.084, 4.238, 7.016], [4.235, 2.849, 0.353], [10.241, 10.307, 2.993], [7.773, 1.141, 8.457], [4.578, 6.932, 9.134], [4.294, 9.758, 6.232], [10.908, 7.322, 9.419], [2.54, 10.304, 0.892]]}}, "run_times": ["melt and quench on the learned potential PET-MAD-S 1.6 (with VASP's single points, to correct its pressure), 6 runs (99 to 102 atoms): 3,536 to 5,148 s each on 4 vCPUs (Intel Xeon).", "r²SCAN+rVV10 relaxation in VASP, 6 runs (99 to 102 atoms): 516 to 2,267 s each on 16 vCPUs (AMD EPYC, Intel Xeon).", "r²SCAN response to a field in VASP, 4 runs (99 to 102 atoms): 779 to 1,778 s each on 16 vCPUs (AMD EPYC, Intel Xeon).", "r²SCAN+rVV10 force constants in VASP, 4 runs (99 to 102 atoms): 531 to 849 s each on 16 vCPUs (AMD EPYC).", "r²SCAN+rVV10 elastic constants in VASP, 6 runs (99 to 102 atoms): 815 to 1,519 s each on 16 vCPUs (AMD EPYC).", "HSE06 levels in VASP, 4 runs (99 to 102 atoms): 170 to 294 s each on 16 vCPUs (AMD EPYC).", "r²SCAN optical spectrum in VASP, 4 runs (99 to 102 atoms): 474 to 1,140 s each on 16 vCPUs (AMD EPYC, Intel Xeon)."]}